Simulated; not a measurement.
{"formula": "Nb2CAs", "space_group": "P6_3/mmc", "property": "the optical frequencies, with the atoms that move in each", "method": {"name": "lattice dynamics at Γ, starting from the crystal as relaxed in r²SCAN0", "program": "our DFT code", "run_in": "r²SCAN0", "as_run": ["Our DFT code calculated the vibrations at Γ from displacements in r²SCAN0, for the relaxed crystal. No second code here has checked a metal's vibrations in a hybrid."], "in_general": "The harmonic frequencies at the zone centre of the primitive cell are calculated in the ground state's own method and magnetic order, for a metal or an insulator. They leave out the longitudinal shift, anharmonicity and the rest of the zone, so they can't show that a crystal is stable. Against 15 or more crystals' measurements, r²SCAN's and HSE06's highest frequency was typically 2 or 3% off, more if soft. Our DFT code gives the force constants, or VASP the forces on displaced atoms, from which our own scripts take them. The scripts impose the crystal's symmetry and the acoustic sum rule, and find the modes."}, "values": {"lowest_optical_vibration_at_Γ_in_cm⁻¹": 119, "highest_vibration_at_Γ_without_the_longitudinal_shift_in_cm⁻¹": 624}, "structure": {"cell": {"a": 3.322, "c": 11.791}, "sites": [["Nb", "4f", "1/3", "2/3", 0.5941], ["C", "2a", 0, 0, 0], ["As", "2c", "1/3", "2/3", 0.25]], "relaxed_in": "r²SCAN0", "starting_structure": "a calculated one from the Materials Project"}, "notes_on_the_results": {"notes": ["Our DFT code calculated the vibrations at Γ from displacements in r²SCAN0, for the relaxed crystal. No second code here has checked a metal's vibrations in a hybrid.", "Optical vibrations at Γ in cm⁻¹, each with the element that has the largest share of its kinetic energy: 119 (×2, 94% Nb), 140 (×2, 66% As), 169 (96% Nb), 202 (57% As), 213 (×2, 100% Nb), 216 (×2, 73% As), 255 (×2, 66% Nb), 262 (71% As), 285 (57% Nb), 307 (100% Nb), 557 (96% C), 564 (96% C), 618 (×2, 94% C), 624 (×2, 94% C).", "Each element's frequency in cm⁻¹, if one of its atoms moved in every primitive cell, all in step, with the other atoms held, as a root mean square over sites and directions: Nb 215, C 586 and As 204. That leaves out the forces between an atom and its own copies, the nearest 3.3 Å away, so an atom that moved alone could be far faster. The root mean square of all the frequencies at Γ, with the three acoustic ones as zero, is 346 cm⁻¹."]}, "run_times": {"this_calculation": ["Our DFT code, r²SCAN0 finite-difference Γ-point phonons with their ground state (8 atoms, 1,125 k-points): 31 min on 32 vCPUs (Intel Xeon).", "Our DFT code, r²SCAN single point with band energies (8 atoms, 576 k-points, bands at 184 k-points): 27 s on 4 vCPUs (Intel Xeon).", "Together these used 17 vCPU-hours."]}}